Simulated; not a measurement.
{"formula": "PdH", "space_group": "Fm-3m", "property": "Bader charges", "method": {"name": "r²SCAN, with Bader's analysis of the density", "program": "our DFT code", "known_error": "In our tests on over 100 crystals, our DFT code's and VASP's mean charges of an element differed by 0.01 e in the median, and by about 0.3 e at most, in perchlorates, where our DFT code's match a calculation with all the electrons."}, "notes": ["A Bader charge is not an oxidation state: in a salt it's usually smaller, and in an alloy it also counts how the atoms share the space.", "Our own script averages the atoms' charges, and gives any maximum of the density on a bond between two like atoms of a non-metal or metalloid to those atoms.", "Electrons between the atoms, as in an electride, count as an atom's unless the density has a maximum there.", "The remaining notes are on the crystal's structure and ground state.", "A real form can lie above another if it is made at high pressure or temperature. DFT can also misrank two forms, as r²SCAN puts rutile above anatase, and hcp Co above bcc.", "The competing phase PdH in space group F-43m has its ions in tetrahedra, and isn't the usual form, which is rock salt."], "values": {"mean_charges_e": {"Pd": 0.1, "H": -0.1}, "mean_basin_volumes_Å3": {"Pd": 14.2, "H": 3.1}}, "structure": {"cell": {"a": 4.101}, "sites": [["Pd", "4a", 0, 0, 0], ["H", "4b", 0.5, 0.5, 0.5]], "relaxed_in": "r²SCAN", "starting_structure": "a measured one from the Crystallography Open Database"}, "ground_state": {"method": "r²SCAN", "program": "our DFT code", "energy_above_hull_meV_per_atom": 51, "magnetic_order": "none"}, "notes_on_the_results": {"notes": ["The remaining notes are on the crystal's structure and ground state.", "The crystal lies 51 meV per atom above another structure of this formula, one from OQMD in space group F-43m."]}, "run_times": {"this_property": ["Our DFT code, r²SCAN single point with Bader charges (2 atoms, 23×23×23 k-mesh): 3 s on 4 vCPUs (AMD EPYC)."]}}